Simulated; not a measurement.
{"formula": "La3Bi7", "space_group": "Cmmm", "property": "orbital make-up of the electronic states", "method": {"name": "r²SCAN+rVV10, with Löwdin's projections of the states", "program": "our DFT code", "known_error": "In our tests on 61 crystals, our DFT code and VASP agreed within 0.05 eV on a centre and 1 point on a share nine times in ten, but another choice of orbitals often changes a share by 10 to 60% of itself, and typically moves a centre by 0.1 eV, or by 0.3 for an early metal's d and 0.7 for a metal's p."}, "notes": ["Our DFT code projects the states on free atoms' orbitals, made orthogonal by Löwdin's method, and our own script averages over energy, so counts and shares are approximate.", "A shell's centre is the mean energy of the middle 80% of its filled states, over all its element's atoms, and its marks are the means around their 10% and 90% points. Its count includes its share of the bonds, so a formally empty shell has one too.", "Energies are from the Fermi level, and states are counted down to −12 eV, or −17 for La 5d, Bi 6s and Bi 6p. A shell may have gaps between its marks, so its centre is a mean and needn't be a level. Weight in a distant band can pull a mark far out, and the centre too.", "Densities of states are of both spins, and are converged to about 5%, except beside narrow peaks and in dips. Those at the Fermi level are averaged over about 0.1 eV, so beside a steep edge they take in its tail.", "The rest of the states lies in shells that aren't named, such as most elements' outer s, or in no orbital, as between the atoms. Most metals' empty p shells aren't projected on, so their neighbours' counts and shares take in part of that weight.", "The d shell of La is wide enough to take in part of the neighbours' states, so its weight in the filled states and at the Fermi level can be too high.", "The f shell of La is empty in the free atom, so its count is mixed in from other states, and its weight in the filled states and at the Fermi level depends much on the projection.", "These states are calculated without spin–orbit coupling, which would split Bi 6p."], "structure": {"cell": {"a": 4.841, "b": 27.098, "c": 4.791}, "sites": [["La", "2a", 0, 0, 0], ["La", "4i", 0, 0.1841, 0], ["Bi", "2c", 0.5, 0, 0.5], ["Bi", "4i", 0, 0.4059, 0], ["Bi", "4j", 0, 0.0955, 0.5], ["Bi", "4j", 0, 0.2947, 0.5]], "relaxed_in": "r²SCAN+rVV10", "starting_structure": "a calculated one from the Open Quantum Materials Database"}, "values": {"filled_shells": {"La 5d": {"electrons_per_atom": 2.1, "centre_eV": null, "lower_mark_eV": null, "upper_mark_eV": -0.6}, "La 4f": {"electrons_per_atom": 0.2, "centre_eV": -1.21, "lower_mark_eV": -4.2, "upper_mark_eV": -0.1}, "Bi 6s": {"electrons_per_atom": 1.8, "centre_eV": -10.93, "lower_mark_eV": -12.2, "upper_mark_eV": -7.2}, "Bi 6p": {"electrons_per_atom": 3.2, "centre_eV": -2.69, "lower_mark_eV": -5.1, "upper_mark_eV": -0.7}}, "states_at_the_fermi_level_per_eV_per_atom": 0.54, "mean_states_per_eV_per_atom_in_ranges_from_the_fermi_level": {"−1.5 to 0 eV": 0.51, "−0.3 to 0 eV": 0.56, "0 to 0.3 eV": 0.52, "0 to 1.5 eV": 0.69}, "shares_at_the_fermi_level_percent": {"Bi 6p": 60, "La 5d": 23, "La 4f": 9, "Bi 6s": 5, "the rest": 4}, "states_at_the_fermi_level_per_eV_per_atom_of_its_element": {"La 5d": 0.42, "La 4f": 0.15, "Bi 6s": 0.035, "Bi 6p": 0.46}}, "ground_state": {"method": "r²SCAN+rVV10", "program": "our DFT code", "energy_above_hull_meV_per_atom": 54, "magnetic_order": "none"}, "notes_on_the_results": {"notes": ["Part of La 5d lies far down, among the s bands, which pull its lower mark down to −9.1 eV, and can pull its centre too, which comes out at −2.77 eV, so neither is given as a value.", "Within 1.5 eV of the Fermi level the density of states, per eV and atom and averaged over about 0.1 eV, is highest (1.37) at the upper end of that range. Within 1.5 eV of the Fermi level it is lowest (0.42) at −0.65 eV."]}, "run_times": {"this_property": ["Our DFT code, r²SCAN+rVV10 single point with density of states (10 atoms, 8×8×8 k-mesh, 14×14×14 k-mesh for the density of states): 83 s on 16 vCPUs (AMD EPYC)."]}}